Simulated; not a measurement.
{"formula": "Ti2RhAuAl2", "space_group": "P-6m2", "property": "altermagnetism and spin splitting", "method": {"name": "r²SCAN", "program": "dft", "known_error": "Its classing of a given order agreed with a second analysis for all 137 antiferromagnets in our tests, so it is as sure as the calculated order and structure."}, "notes": ["The values leave out spin–orbit coupling.", "The remaining notes are on the crystal's structure and ground state.", "r²SCAN can give a metal moments that are too large, or that the real one lacks, and can choose the wrong order."], "values": {"is_altermagnet": false, "largest_spin_moment_within_a_sphere_μB": 0.48}, "structure": {"cell": {"a": 4.413, "c": 5.537}, "sites": [["Ti", "2g", 0, 0, 0.2308], ["Rh", "1c", "1/3", "2/3", 0], ["Au", "1f", "2/3", "1/3", 0.5], ["Al", "1d", "1/3", "2/3", 0.5], ["Al", "1e", "2/3", "1/3", 0]], "relaxed_in": "r²SCAN", "starting_structure": "a calculated one from the Open Quantum Materials Database"}, "ground_state": {"method": "r²SCAN", "program": "dft", "energy_above_hull_meV_per_atom": 57, "magnetic_order": "antiferromagnetic"}, "notes_on_the_results": {"notes": ["In the calculated order, spins are parallel out to 2.56 Å, and opposed in all of the Ti–Ti pairs at 2.98 Å. The real crystal's pattern can be another.", "It isn't an altermagnet, since a translation takes one spin's atoms to the other's, which makes the two spins' bands the same at every k-point. None of the orders that were searched is one."]}}